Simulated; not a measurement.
{"formula": "LaPtP", "space_group": "P6_3/mmc", "property": "orbital make-up of the electronic states", "method": {"name": "r²SCAN, with Löwdin's projections of the states", "program": "our DFT code", "known_error": "In our tests on 61 crystals, our DFT code and VASP agreed within 0.05 eV on a centre and 1 point on a share nine times in ten, but another choice of orbitals often changes a share by 10 to 60% of itself, and typically moves a centre by 0.1 eV, or by 0.3 for an early metal's d and 0.7 for a metal's p."}, "notes": ["Our DFT code projects the states on free atoms' orbitals, made orthogonal by Löwdin's method, and our own script averages over energy, so counts and shares are approximate.", "A shell's centre is the mean energy of the middle 80% of its filled states, over all its element's atoms, and its marks are the means around their 10% and 90% points. Its count includes its share of the bonds, so a formally empty shell has one too.", "Energies are from the Fermi level, and states are counted down to −12 eV, or −17 for La 5d and P 3p. A shell may have gaps between its marks, so its centre is a mean and needn't be a level. Weight in a distant band can pull a mark far out, and the centre too.", "Densities of states are of both spins, and are converged to about 5%, except beside narrow peaks and in dips. Those at the Fermi level are averaged over about 0.1 eV, so beside a steep edge they take in its tail.", "The rest of the states lies in shells that aren't named, such as most elements' outer s, or in no orbital, as between the atoms. Most metals' empty p shells aren't projected on, so their neighbours' counts and shares take in part of that weight.", "The d shell of La is wide enough to take in part of the neighbours' states, so its weight in the filled states and at the Fermi level can be too high.", "The f shell of La is empty in the free atom, so its count is mixed in from other states, and its weight in the filled states and at the Fermi level depends much on the projection.", "These states are calculated without spin–orbit coupling, which would split Pt 5d."], "values": {"filled_shells": {"La 5d": {"electrons_per_atom": 2.0, "centre_eV": -3.33, "lower_mark_eV": null, "upper_mark_eV": -0.8}, "La 4f": {"electrons_per_atom": 0.2, "centre_eV": -2.34, "lower_mark_eV": -5.5, "upper_mark_eV": -0.5}, "Pt 5d": {"electrons_per_atom": 8.9, "centre_eV": -3.88, "lower_mark_eV": -5.7, "upper_mark_eV": -1.8}, "P 3p": {"electrons_per_atom": 3.7, "centre_eV": -3.8, "lower_mark_eV": -6.3, "upper_mark_eV": -1.1}}, "states_at_the_fermi_level_per_eV_per_atom": 0.28, "mean_states_per_eV_per_atom_in_ranges_from_the_fermi_level": {"−1.5 to 0 eV": 0.5, "−0.3 to 0 eV": 0.23, "0 to 0.3 eV": 0.48, "0 to 1.5 eV": 0.44}, "shares_at_the_fermi_level_percent": {"La 5d": 53, "P 3p": 14, "Pt 5d": 12, "La 4f": 6, "the rest": 15}, "states_at_the_fermi_level_per_eV_per_atom_of_its_element": {"La 5d": 0.45, "La 4f": 0.047, "Pt 5d": 0.1, "P 3p": 0.12}}, "structure": {"cell": {"a": 4.222, "c": 8.251}, "sites": [["La", "2a", 0, 0, 0], ["Pt", "2c", "1/3", "2/3", 0.25], ["P", "2d", "1/3", "2/3", 0.75]], "relaxed_in": "r²SCAN", "starting_structure": "a calculated one from the Materials Project"}, "ground_state": {"method": "r²SCAN", "program": "our DFT code", "energy_above_hull_meV_per_atom": 0, "magnetic_order": "none"}, "notes_on_the_results": {"notes": ["Part of La 5d lies far down, among the s bands, which pull its lower mark down to −8.5 eV, so that isn't given as a value.", "Within 1.5 eV of the Fermi level the density of states, per eV and atom and averaged over about 0.1 eV, is highest (1.24) at −1.20 eV. It stays above half of that from −1.43 to −0.98 eV. Within 1.5 eV of the Fermi level it is lowest (0.13) at +1.45 eV."]}, "run_times": {"this_property": ["Our DFT code, r²SCAN single point with density of states (6 atoms, 500 k-points, 2,592-point k-mesh for the density of states): 25 s on 4 vCPUs (AMD EPYC)."]}}